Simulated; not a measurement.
{"formula": "TlInCr2O8·2H2O", "space_group": "C2/m", "property": "refractive index and optical absorption", "method": {"name": "r²SCAN by independent particles, moved to HSE06's gap, without excitons, local fields, phonons or spin–orbit coupling", "program": "dft", "known_error": "In our tests on 54 crystals with direct gaps over 1.2 eV, it missed the refractive index measured below the gap by 3% on average, while Abbe numbers were about a quarter too high, and absorption near the edge was often only half the measured."}, "notes": ["If p, d or f levels of Tl form a band edge, spin–orbit coupling mixes them, which can brighten a weak or forbidden transition, though not one that parity forbids.", "The chromate ion also absorbs light below this gap, by an excitation within the ion, so the gap is no edge of absorption. The onsets and the Abbe number are then too high, and the index too low.", "The onsets share the error of HSE06's gap. We have no test on chromates, and in our tests on 35 oxides of other early transition metals with wide gaps, HSE06 lay 1.0 eV above the measured edge of absorption on average.", "Coordinates of k are in the reciprocal axes of the conventional cell.", "The remaining notes are on the crystal's structure and ground state.", "The gap in r²SCAN is typically 20 to 30% too narrow, by our tests."], "structure": {"cell": {"a": 10.972, "b": 5.731, "c": 7.707, "beta": 114.21}, "sites": [["Tl", "2a", 0, 0, 0], ["In", "2c", 0, 0, 0.5], ["Cr", "4i", 0.3933, 0, 0.2094], ["O", "4i", 0.215, 0, 0.5886], ["O", "4i", 0.2699, 0, 0.2704], ["O", "4i", 0.3416, 0, 0.9812], ["O", "8j", 0.0129, 0.2606, 0.7039], ["H", "4i", 0.2582, 0, 0.5001], ["H", "4i", 0.2788, 0, 0.7215]], "relaxed_in": "r²SCAN", "starting_structure": "a calculated one from the Open Quantum Materials Database"}, "values": {"refractive_index_at_long_wavelengths": 2.05, "electronic_permittivity": 4.21, "refractive_index_at_589_nm": 2.15, "refractive_index_at_589_nm_by_polarisation": {"at 50° from a": 2.1, "along b": 2.16, "at 26° from c": 2.21}, "birefringence_at_long_wavelengths": 0.099, "birefringence_at_589_nm": 0.113, "abbe_number": 12, "onset_of_direct_absorption_at_1_per_μm_eV": 3.34, "onset_above_band_gap_eV": 0.06, "onset_of_direct_absorption_at_10_per_μm_eV": 3.43, "direct_absorption_at_589_nm_per_μm": 0, "efficiency_of_an_ideal_solar_cell_0.5_μm_thick_by_direct_absorption_percent": 2.0}, "ground_state": {"method": "r²SCAN", "program": "dft", "energy_above_hull_meV_per_atom": 0, "magnetic_order": "none"}, "notes_on_the_results": {"notes": ["Every transition is moved up by 0.81 eV, which makes the least direct gap 3.34 eV, as in HSE06. The band gap in HSE06 is 3.28 eV, and without phonons nothing is absorbed between the two.", "The transition across r²SCAN's least direct gap, at the zone-boundary point k = (0, 0, 0.5), is weak: its Kane energy 2|p|²/m is 0.53 eV, as a mean over polarisations. The first transition at that point whose mean Kane energy is 1 eV or more lies 0.96 eV higher. But absorption is strong just above that gap, so the transition across the least direct gap doesn't describe the edge.", "The polarisations' onsets lie close together: their spread, from where one reaches 1 per μm to where all do, is 0.04 eV.", "Up to 10 eV, the mean ε₂, smoothed by 0.1 eV, has 6 peaks, of which the lowest in energy and the most prominent are 2.6 at 3.7 eV, 4.9 at 4.5 eV, 5.8 at 7.9 eV and 4.8 at 9.0 eV."]}, "run_times": {"this_property": ["HSE06 single point with band energies (18 atoms, 48 k-points, bands at 6 k-points): 33 s on 16 vCPUs (AMD EPYC).", "r²SCAN single point with independent-particle optics (18 atoms, 72 k-points, 36-point k-mesh for the optics, 119 bands, k·p interpolation between the k-points): 60 s on 4 vCPUs (Intel Xeon).", "r²SCAN single point with independent-particle optics (18 atoms, 72 k-points, 1 k-point for the optics, 38 empty bands): 20 s on 4 vCPUs (Intel Xeon).", "Together these used 14 vCPU-minutes."]}}